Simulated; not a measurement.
{"formula": "SrLaAgTe3", "space_group": "Cmcm", "property": "dielectric response", "method": {"name": "r²SCAN perturbation theory for the field, and r²SCAN+rVV10 finite displacements for the vibrations, at 0 K", "program": "dft", "known_error": "In our tests against measurements, in r²SCAN, electronic permittivities over 5, in transition metals' compounds, were typically 16% too high (12 crystals), and static ones under 20 in those compounds were 13% off (10, mostly measured at room temperature)."}, "notes": ["In our tests on crystals that have gaps under 1.5 eV and no Pb or Bi, the electronic permittivity was up to 40% off.", "The indices and the reflectance, at normal incidence, hold well below the gap and above the vibrations, and the polarisability is by Clausius and Mossotti's relation. A single permittivity is a mean over directions, and the single index and the reflectance follow from the mean electronic permittivity. The principal indices are listed lowest first, and the birefringence is their spread.", "Tensors have x along a and y in the plane of a and b, and a Born tensor is that of the atom at its site's listed position, with a row for each direction of the field. An element's sites are numbered in the structure's order.", "The listed frequencies are harmonic, at Γ and transverse, with each degenerate set given once. Stability away from Γ wasn't calculated.", "The values leave out spin–orbit coupling.", "The remaining notes are on the crystal's structure and ground state.", "r²SCAN+rVV10 puts Cu's and Ag's filled d levels too high, so such a compound's gap is typically 0.6 to 1.1 eV too narrow, and can close.", "With spin–orbit coupling a gap in r²SCAN+rVV10 is usually too narrow, so it needn't be nearer the real one than the gap without."], "values": {"static_permittivity": 15.6, "electronic_permittivity": 7.68, "ionic_permittivity": 7.93, "refractive_index": 2.77, "principal_refractive_indices": [2.716, 2.79, 2.808], "birefringence": 0.092, "reflectance_below_the_gap": 0.221, "electronic_polarisability_Å3_per_formula_unit": 32.3, "static_permittivity_tensor": [[15.2, 0, 0], [0, 13.7, 0], [0, 0, 18.0]], "electronic_permittivity_tensor": [[7.89, 0, 0], [0, 7.38, 0], [0, 0, 7.78]], "born_charges_e": [{"site": "Ag", "mean": 0.6, "tensor": [[0.64, 0, 0], [0, 0.65, 0], [0, 0, 0.51]]}, {"site": "Sr", "mean": 2.89, "tensor": [[2.8, 0, 0], [0, 3.28, 0], [0, 0, 2.6]]}, {"site": "La", "mean": 3.81, "tensor": [[4.43, 0, 0], [0, 2.68, -0.32], [0, -0.28, 4.32]]}, {"site": "Te1", "mean": -2.47, "tensor": [[-2.15, 0, 0], [0, -2.17, 0], [0, 0, -3.1]]}, {"site": "Te2", "mean": -2.42, "tensor": [[-2.86, 0, 0], [0, -2.22, 0.34], [0, 0.5, -2.17]]}], "infrared_active_frequencies_cm-1": [29, 53, 60, 63, 86, 89, 92, 106, 112, 113, 121, 121, 127, 140, 143, 148], "permittivity_that_each_adds": [0.69, 0.0, 0.09, 0.26, 0.89, 0.01, 0.75, 0.23, 1.33, 1.17, 0.53, 1.26, 0.36, 0.03, 0.07, 0.26], "other_optical_frequencies_cm-1": [43, 45, 47, 50, 69, 75, 83, 92, 105, 106, 107, 115, 120, 123, 125, 133, 133], "highest_polar_longitudinal_frequency_cm-1": 164}, "structure": {"cell": {"a": 4.508, "b": 14.776, "c": 11.766}, "sites": [["Ag", "4c", 0, 0.4744, 0.25], ["Sr", "4c", 0, 0.7579, 0.25], ["La", "4a", 0, 0, 0], ["Te", "4c", 0, 0.0909, 0.25], ["Te", "8f", 0, 0.3536, 0.0668]], "relaxed_in": "r²SCAN+rVV10", "starting_structure": "a calculated one from the Alexandria database"}, "ground_state": {"method": "r²SCAN+rVV10", "program": "dft", "energy_above_hull_meV_per_atom": 15, "magnetic_order": "none"}, "notes_on_the_results": {"notes": ["Of the 7.93 that the ions add to the mean permittivity, 1.33 comes from the vibration at 112 cm⁻¹ (kinetic energy 41% Te, 30% La and 28% Ag), 1.26 from that at 121 cm⁻¹ (56% Te, 22% Sr and 16% Ag) and 1.17 from that at 113 cm⁻¹ (52% Te and 32% La). The lowest vibration that adds 0.1 or more is at 29 cm⁻¹ (45% Te, 30% La and 24% Sr), and adds 0.69. The polar vibrations' mean frequency, weighted by what each adds and taken over inverse squares, is 73 cm⁻¹.", "The lowest optical vibration's kinetic energy is 45% Te, 30% La and 24% Sr, and the highest one's 62% La and 33% Te.", "The structure's symmetry forbids piezoelectricity."]}, "run_times": {"this_property": ["r²SCAN+rVV10 finite-difference Γ-point phonons with their ground state (12 atoms, 48 k-points): 1.7 min on 16 vCPUs (AMD EPYC).", "r²SCAN DFPT permittivity and Born charges with their ground state (12 atoms, 48 k-points, further k-points of its own for the field's response): 70 s on 16 vCPUs (AMD EPYC).", "Together these used 46 vCPU-minutes."]}}